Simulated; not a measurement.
{"formula": "RbKHgO", "space_group": "Imm2", "property": "relaxed structure and formation energy", "method": {"name": "r²SCAN+rVV10", "program": "dft"}, "notes": ["A learned potential took the relaxation's first steps, and DFT finished it. No distortion of lower symmetry was looked for, except any that an order of spins or orbitals brings, so the crystal may be unstable against one.", "The values with spin–orbit coupling rest on a further run, with no atom moved. All the others leave it out.", "The hull is built from a list of measured and predicted phases of these elements, in the same method. Most of those were relaxed by a learned potential and then loosely by DFT, which in a few left the potential's cell as it was.", "The formation energy is relative to bcc Rb, bcc K, solid Hg and O₂ molecules.", "Our list of phases has no other structure of this formula, so none was compared.", "Without spin–orbit coupling, a narrow gap in r²SCAN+rVV10 of a compound of Sb, Te, Hg or Tl can be too wide as well as too narrow."], "values": {"formation_energy_eV_per_atom": -0.831, "energy_above_hull_meV_per_atom": 89, "cohesive_energy_eV_per_atom": 2.17, "band_gap_eV": 0.83, "gap_is_direct": false, "least_direct_gap_eV": 1.34, "density_g_per_cm3": 4.95, "volume_Å3_per_atom": 28.62, "magnetic_order": "none", "formation_energy_with_spin_orbit_eV_per_atom": -0.831, "band_gap_with_spin_orbit_eV": 0.83, "least_direct_gap_with_spin_orbit_eV": 1.33, "dimensions_of_bonding": 3, "is_polar": true, "nearest_neighbours_Å": {"Hg–O": 2.26, "K–O": 2.6, "Rb–O": 2.99}, "neighbours": {"Rb": "4 O at 2.99 Å [RbO₄, all to one side, with angles of 78, 100 and 162°]", "K": "2 O at 2.60 Å (92° apart)", "Hg": "1 O at 2.26 Å", "O": "1 Hg at 2.26 Å, 2 K at 2.60 Å and 4 Rb at 2.99 Å"}, "shortest_distances_of_other_pairs_Å": {"Rb–K": 3.22, "Rb–Hg": 3.45, "K–Hg": 3.48, "Rb–Rb": 3.75, "K–K": 3.75, "Hg–Hg": 3.75}, "lowest_mixture_of_other_formulas": [{"formula": "RbKO", "space_group": "Pnma", "share_of_atoms": 0.375, "formation_energy_eV_per_atom": -1.174, "structure_is_by_analogy": true}, {"formula": "Rb2Hg7", "space_group": "P-3m1", "share_of_atoms": 0.281, "formation_energy_eV_per_atom": -0.236, "structure_is_from": "the Materials Project"}, {"formula": "K2O", "space_group": "Fm-3m", "share_of_atoms": 0.188, "formation_energy_eV_per_atom": -1.214, "structure_is_from": "the Materials Project"}, {"formula": "Rb2HgO2", "space_group": "I4/mmm", "share_of_atoms": 0.156, "formation_energy_eV_per_atom": -1.188, "structure_is_from": "the Materials Project"}], "energy_above_that_mixture_meV_per_atom": 89}, "structure": {"cell": {"a": 3.747, "b": 4.569, "c": 13.371}, "sites": [["Rb", "2a", 0, 0, 0], ["K", "2b", 0, 0.5, 0.1702], ["Hg", "2a", 0, 0, 0.3661], ["O", "2a", 0, 0, 0.535]], "relaxed_in": "r²SCAN+rVV10", "before_relaxation": {"source": "a calculated one from the Alexandria database", "space_group": "Imm2", "cell": {"a": 3.9, "b": 4.732, "c": 13.67}, "sites": [["Rb", "2a", 0, 0, 0], ["K", "2b", 0, 0.5, 0.1704], ["Hg", "2a", 0, 0, 0.3691], ["O", "2a", 0, 0, 0.5388]]}}, "notes_on_the_results": {"notes": ["The strongest bonds, judged by their lengths, form a three-dimensional network only if contacts that aren't among the listed neighbours are counted too, of which the shortest is K–Hg at 3.48 Å.", "No moments survive from a start with parallel spins.", "The band gap is indirect, from the zone-boundary point k = (0.5, 0.5, 0) to the zone-boundary point k = (0, 0.5, 0.5). The least direct gap lies at a point near k = (0.51, 0.02, 0.07). Here k is in the reciprocal axes of the conventional cell."], "on_the_method": {"known_error": "On compounds with a large volume per atom in our tests, it missed measured formation enthalpies by 0.06 eV per atom and volumes by 1.7% on average. Its competing phases and elements may have used any of our builds. Put on one zero, their energies agreed within 0.13 meV per atom in nine of ten, but about one magnetic run in fifty ended in another state."}}, "run_times": {"relaxation_and_ground_state": ["The learned potential PET-MAD, first guess at the structure, which DFT may not use (4 atoms): 12 s on 4 vCPUs (AMD EPYC).", "r²SCAN+rVV10 single point, 4 runs (4 atoms): from 7 s (144 k-points) to 13 s (72 k-points, spin-polarised) on 4 vCPUs (Intel Xeon), summing to 42 s.", "r²SCAN+rVV10 relaxation (4 atoms, 200 k-points, 6 steps): 21 s on 4 vCPUs (Intel Xeon).", "r²SCAN+rVV10 single point with band energies, 3 runs (4 atoms, 240 k-points): from 11 s (bands at 30 k-points) to 20 s (bands at 185 k-points) on 4 vCPUs (Intel Xeon), summing to 47 s.", "r²SCAN+rVV10+SOC single point with band energies (4 atoms, 144 k-points, bands at 12 k-points): 16 s on 4 vCPUs (Intel Xeon).", "r²SCAN+rVV10+SOC single point with band energies (4 atoms, 144 k-points, with a search for the band edges over many further k-points): 43 s on 4 vCPUs (Intel Xeon).", "Together these used 12 vCPU-minutes."]}}